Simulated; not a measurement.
{"material": "Zn(0001) on TaSi₂(0001) (C40 structure)", "family": "metal films on silicides and a germanide", "design": {"metal": "Zn(0001)", "substrate": "TaSi2(0001)"}, "interface": "Zn(0001) on TaSi₂(0001) (C40 structure)", "metal_structure": "hcp", "model": "A clean film on a clean face, at 0 K. It is strained to a common cell with at least six of its atoms to a layer, and never to a smaller one or a multiple of that, even where the two lattices match, so it usually meets the face at many different sites. The work of adhesion is the work to part them, or twice the metal's surface energy if that is less. The contact angle follows from it by the Young–Dupré equation.", "method": "r²SCAN+rVV10 with PAW at 450 eV, in the DFT code. The learned potential PET-MAD searched for the face's reconstruction and the film's placing, and DFT relaxed the lowest that it found, with the ceramic's lower half held and the film's outer layers rigid. There is no dipole correction. Each material's crystal and surface energy, and an insulator's band edges, were calculated once beforehand, and aren't among this design's timed runs.", "check_against_measurements": {"summary": "No measurement of wetting was found for these crystals, so the values are unchecked. On insulating oxides and halides, the same method's changes were 0.73 J/m² off, against 0.84 for predicting none.", "properties": {}}, "work_of_adhesion_J_per_m2": 1.15, "work_to_part_J_per_m2": 2.26, "work_to_part_before_sides_relax_J_per_m2": 2.8, "work_to_part_by_PET_MAD_J_per_m2": 1.86, "given_back_as_sides_relax_J_per_m2": {"film": 0.33, "ceramic": 0.21}, "contact_angle_degrees": 0, "metal_surface_energy_J_per_m2": 0.58, "ceramic_surface_energy_mean_of_both_faces_J_per_m2": 2.76, "first_layer_above_highest_ceramic_atom_angstrom": 2.09, "first_layer_to_nearest_ceramic_atom": {"Zn–Ta": {"least_angstrom": 2.67, "mean_angstrom": 2.89, "film_atoms": 13, "film_atoms_near_the_least": 9, "near_means_within_angstrom": 0.35}, "Zn–Si": {"least_angstrom": 2.43, "mean_angstrom": 2.69, "film_atoms": 13, "film_atoms_near_the_least": 12, "near_means_within_angstrom": 0.35}}, "in_the_top_angstrom_of_a_cell_of_the_bare_face": "2 Si and 1 Ta", "area_angstrom2": 78.7, "film_principal_strains": [0.0101, 0.0101], "angle_as_laid_between_film_shortest_in_plane_bond_and_face_shortest_repeat_degrees": 13.9, "k_mesh": [3, 3, 1], "crystals": ["TaSi₂ is indexed in P6422, with a = 4.767 Å, c = 6.556 Å, as DFT relaxed it. It started from the Crystallography Open Database's entry 1532207, which PET-MAD relaxed first."], "structure_relaxed_by_PET_MAD": {"cell_angstrom": [[9.533, 0.0, 0.0], [-4.767, 8.256, 0.0], [0.0, 0.0, 31.536]], "elements": ["Ta", "Ta", "Ta", "Ta", "Si", "Si", "Si", "Si", "Si", "Si", "Si", "Si", "Ta", "Ta", "Ta", "Ta", "Si", "Si", "Si", "Si", "Si", "Si", "Si", "Si", "Ta", "Ta", "Ta", "Ta", "Si", "Si", "Si", "Si", "Si", "Si", "Si", "Si", "Ta", "Ta", "Ta", "Ta", "Si", "Si", "Si", "Si", "Si", "Si", "Si", "Si", "Ta", "Ta", "Ta", "Ta", "Si", "Si", "Si", "Si", "Si", "Si", "Si", "Si", "Ta", "Ta", "Ta", "Ta", "Si", "Si", "Si", "Si", "Si", "Si", "Si", "Si", "Zn", "Zn", "Zn", "Zn", "Zn", "Zn", "Zn", "Zn", "Zn", "Zn", "Zn", "Zn", "Zn", "Zn", "Zn", "Zn", "Zn", "Zn", "Zn", "Zn", "Zn", "Zn", "Zn", "Zn", "Zn", "Zn", "Zn", "Zn", "Zn", "Zn", "Zn", "Zn", "Zn", "Zn", "Zn", "Zn", "Zn", "Zn", "Zn", "Zn", "Zn", "Zn", "Zn", "Zn", "Zn", "Zn", "Zn", "Zn", "Zn", "Zn", "Zn", "Zn"], "positions_angstrom": [[2.385, 0.001, 5.676], [0.001, 4.129, 5.676], [7.151, 0.001, 5.676], [4.768, 4.129, 5.676], [0.022, 1.412, 5.501], [-2.362, 5.54, 5.501], [4.788, 1.412, 5.501], [2.405, 5.54, 5.501], [2.365, 2.716, 5.5], [-0.019, 6.844, 5.5], [7.131, 2.716, 5.5], [4.748, 6.844, 5.5], [-1.191, 2.064, 7.782], [-3.574, 6.192, 7.782], [3.576, 2.064, 7.782], [1.192, 6.192, 7.782], [1.261, 3.483, 7.76], [-1.122, 7.611, 7.76], [6.027, 3.483, 7.76], [3.644, 7.611, 7.76], [1.124, 0.645, 7.76], [-1.26, 4.773, 7.76], [5.89, 0.645, 7.76], [3.507, 4.773, 7.76], [1.192, 2.064, 9.962], [-1.192, 6.192, 9.962], [5.958, 2.064, 9.962], [3.575, 6.192, 9.962], [3.632, 0.655, 9.962], [1.249, 4.783, 9.962], [8.399, 0.655, 9.962], [6.016, 4.783, 9.962], [-1.249, 3.473, 9.962], [-3.632, 7.601, 9.962], [3.518, 3.473, 9.962], [1.134, 7.601, 9.962], [2.379, -0.003, 12.162], [0.0, 4.127, 12.163], [7.149, 0.0, 12.156], [4.764, 4.124, 12.155], [0.005, 1.302, 12.134], [-2.386, 5.44, 12.139], [4.776, 1.305, 12.144], [2.38, 5.442, 12.146], [2.378, 2.824, 12.132], [0.002, 6.941, 12.142], [7.141, 2.819, 12.146], [4.768, 6.94, 12.146], [-1.179, 2.063, 14.301], [-3.584, 6.181, 14.328], [3.56, 2.064, 14.296], [1.195, 6.201, 14.333], [1.253, 3.437, 14.358], [-1.116, 7.588, 14.324], [6.019, 3.456, 14.353], [3.637, 7.583, 14.321], [1.128, 0.688, 14.358], [-1.268, 4.805, 14.324], [5.894, 0.674, 14.353], [3.509, 4.796, 14.318], [1.188, 2.058, 16.613], [-1.199, 6.2, 16.512], [5.968, 2.059, 16.549], [3.567, 6.178, 16.507], [3.659, 0.653, 16.456], [1.166, 4.805, 16.456], [8.26, 0.623, 16.455], [5.953, 4.785, 16.658], [-1.292, 3.492, 16.454], [-3.54, 7.572, 16.461], [3.672, 3.494, 16.458], [1.192, 7.6, 16.682], [-0.952, 10.44, 18.574], [1.148, 9.068, 19.09], [1.404, 11.585, 19.121], [2.375, 4.282, 18.565], [2.505, 6.847, 19.005], [3.45, 10.207, 18.605], [9.341, 4.244, 18.521], [4.604, 5.383, 19.02], [4.755, 8.011, 18.527], [5.969, 10.326, 19.38], [7.153, 5.712, 19.029], [-2.233, 8.206, 18.575], [-0.071, 6.78, 19.001], [-0.709, 9.412, 20.976], [1.194, 7.547, 21.28], [1.924, 10.123, 21.426], [-2.436, 11.368, 21.434], [3.056, 5.662, 21.391], [3.739, 8.294, 20.905], [4.487, 10.773, 21.426], [4.828, 3.726, 21.327], [5.584, 6.342, 21.278], [6.299, 8.801, 21.423], [7.484, 4.383, 21.31], [8.15, 6.906, 21.385], [0.561, 4.983, 20.899], [-1.006, 10.949, 23.666], [0.827, 9.043, 23.666], [1.56, 11.584, 23.666], [1.927, 4.598, 23.666], [2.66, 7.138, 23.666], [3.394, 9.678, 23.666], [8.894, 3.963, 23.666], [4.494, 5.233, 23.666], [5.227, 7.773, 23.666], [5.96, 10.314, 23.666], [7.06, 5.868, 23.666], [-1.74, 8.408, 23.666], [0.094, 6.503, 23.666], [-0.64, 9.467, 26.036], [1.194, 7.562, 26.036], [1.927, 10.102, 26.036], [-2.473, 11.372, 26.036], [3.027, 5.656, 26.036], [3.76, 8.197, 26.036], [4.494, 10.737, 26.036], [4.86, 3.751, 26.036], [5.594, 6.291, 26.036], [6.327, 8.832, 26.036], [7.427, 4.386, 26.036], [8.16, 6.926, 26.036], [0.46, 5.021, 26.036]]}, "structure_relaxed_by_DFT": {"cell_angstrom": [[9.533, 0.0, 0.0], [-4.767, 8.256, 0.0], [0.0, 0.0, 31.536]], "elements": ["Ta", "Ta", "Ta", "Ta", "Si", "Si", "Si", "Si", "Si", "Si", "Si", "Si", "Ta", "Ta", "Ta", "Ta", "Si", "Si", "Si", "Si", "Si", "Si", "Si", "Si", "Ta", "Ta", "Ta", "Ta", "Si", "Si", "Si", "Si", "Si", "Si", "Si", "Si", "Ta", "Ta", "Ta", "Ta", "Si", "Si", "Si", "Si", "Si", "Si", "Si", "Si", "Ta", "Ta", "Ta", "Ta", "Si", "Si", "Si", "Si", "Si", "Si", "Si", "Si", "Ta", "Ta", "Ta", "Ta", "Si", "Si", "Si", "Si", "Si", "Si", "Si", "Si", "Zn", "Zn", "Zn", "Zn", "Zn", "Zn", "Zn", "Zn", "Zn", "Zn", "Zn", "Zn", "Zn", "Zn", "Zn", "Zn", "Zn", "Zn", "Zn", "Zn", "Zn", "Zn", "Zn", "Zn", "Zn", "Zn", "Zn", "Zn", "Zn", "Zn", "Zn", "Zn", "Zn", "Zn", "Zn", "Zn", "Zn", "Zn", "Zn", "Zn", "Zn", "Zn", "Zn", "Zn", "Zn", "Zn", "Zn", "Zn", "Zn", "Zn", "Zn", "Zn"], "positions_angstrom": [[2.385, 0.001, 5.676], [0.001, 4.129, 5.676], [7.151, 0.001, 5.676], [4.768, 4.129, 5.676], [0.022, 1.412, 5.501], [-2.362, 5.54, 5.501], [4.788, 1.412, 5.501], [2.405, 5.54, 5.501], [2.365, 2.716, 5.5], [-0.019, 6.844, 5.5], [7.131, 2.716, 5.5], [4.748, 6.844, 5.5], [-1.191, 2.064, 7.782], [-3.574, 6.192, 7.782], [3.576, 2.064, 7.782], [1.192, 6.192, 7.782], [1.261, 3.483, 7.76], [-1.122, 7.611, 7.76], [6.027, 3.483, 7.76], [3.644, 7.611, 7.76], [1.124, 0.645, 7.76], [-1.26, 4.773, 7.76], [5.89, 0.645, 7.76], [3.507, 4.773, 7.76], [1.192, 2.064, 9.962], [-1.192, 6.192, 9.962], [5.958, 2.064, 9.962], [3.575, 6.192, 9.962], [3.632, 0.655, 9.962], [1.249, 4.783, 9.962], [8.399, 0.655, 9.962], [6.016, 4.783, 9.962], [-1.249, 3.473, 9.962], [-3.632, 7.601, 9.962], [3.518, 3.473, 9.962], [1.134, 7.601, 9.962], [2.381, 0.003, 12.158], [0.004, 4.125, 12.158], [7.152, -0.001, 12.147], [4.767, 4.127, 12.147], [0.004, 1.304, 12.14], [-2.386, 5.44, 12.148], [4.777, 1.305, 12.148], [2.382, 5.437, 12.151], [2.382, 2.822, 12.139], [0.002, 6.943, 12.148], [7.141, 2.821, 12.15], [4.77, 6.945, 12.152], [-1.18, 2.063, 14.308], [-3.578, 6.182, 14.344], [3.568, 2.062, 14.306], [1.193, 6.2, 14.342], [1.256, 3.436, 14.369], [-1.114, 7.59, 14.33], [6.021, 3.461, 14.354], [3.643, 7.585, 14.331], [1.129, 0.689, 14.371], [-1.269, 4.794, 14.329], [5.899, 0.664, 14.352], [3.507, 4.794, 14.329], [1.191, 2.064, 16.634], [-1.195, 6.2, 16.492], [5.972, 2.059, 16.543], [3.563, 6.181, 16.499], [3.678, 0.65, 16.476], [1.138, 4.793, 16.468], [8.229, 0.625, 16.477], [5.959, 4.78, 16.734], [-1.297, 3.486, 16.476], [-3.537, 7.582, 16.473], [3.711, 3.493, 16.474], [1.198, 7.601, 16.73], [-0.994, 10.487, 18.614], [1.036, 9.067, 19.052], [1.439, 11.584, 19.043], [2.34, 4.317, 18.527], [2.533, 6.927, 18.972], [3.432, 10.157, 18.62], [9.304, 4.199, 18.58], [4.584, 5.341, 18.965], [4.786, 8.001, 18.542], [5.965, 10.311, 19.305], [7.122, 5.725, 18.943], [-2.186, 8.211, 18.572], [-0.026, 6.704, 18.952], [-0.672, 9.449, 21.145], [1.188, 7.549, 21.185], [1.959, 10.128, 21.284], [-2.438, 11.38, 21.304], [3.036, 5.64, 21.275], [3.757, 8.237, 21.067], [4.472, 10.78, 21.288], [4.826, 3.738, 21.213], [5.589, 6.328, 21.184], [6.314, 8.807, 21.314], [7.451, 4.396, 21.213], [8.127, 6.936, 21.255], [0.498, 5.023, 21.105], [-1.006, 10.954, 23.512], [0.827, 9.049, 23.512], [1.561, 11.59, 23.512], [1.927, 4.604, 23.512], [2.661, 7.144, 23.512], [3.394, 9.684, 23.512], [8.894, 3.969, 23.512], [4.494, 5.239, 23.512], [5.227, 7.779, 23.512], [5.961, 10.319, 23.512], [7.061, 5.874, 23.512], [-1.739, 8.414, 23.512], [0.094, 6.509, 23.512], [-0.639, 9.473, 25.882], [1.194, 7.568, 25.882], [1.927, 10.108, 25.882], [-2.473, 11.378, 25.882], [3.027, 5.662, 25.882], [3.761, 8.202, 25.882], [4.494, 10.743, 25.882], [4.861, 3.757, 25.882], [5.594, 6.297, 25.882], [6.327, 8.838, 25.882], [7.427, 4.392, 25.882], [8.161, 6.932, 25.882], [0.461, 5.027, 25.882]]}, "work_of_adhesion_is_capped": "The calculated work to part is larger than the metal's own work of cohesion, so the work of adhesion is the latter. The work to part is the interface's, and a margin of under about 0.1 J/m² doesn't settle which would break first.", "run_times": ["search of a film's placings with PET-MAD (124 atoms): 71 s on 16 vCPUs (Intel Xeon).", "r²SCAN+rVV10 relaxation of a slab, 5 runs (52 to 124 atoms): 32 to 316 s each on 16 vCPUs (AMD EPYC)."]}